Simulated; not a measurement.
{"property": "formation energy and charge levels of a defect in a 2D semiconductor or insulator", "host": "monolayer MoS₂ (2H) under 4% biaxial tension", "formula": "MoS2", "defect": "an adatom of H", "symbol": "H_ad", "series": ["Adatoms on monolayer MoS₂ under 4% biaxial tension, with what is put in changing", "H_ad in monolayer MoS₂, with the biaxial strain changing"], "method": "Plane-wave PAW DFT in our DFT code, on a free-standing monolayer that repeats only in its plane, with no symmetry and no vibrations. r²SCAN+rVV10 made 89 rough relaxations in a cell of 48 sites at one k-point, from different sites, remade bonds, random moves and net spins, and from the lowest neutral shapes among 120 relaxations in the learned potential PET-MAD and in another. r²SCAN+rVV10 relaxed the lowest few at each charge in the main cell of 108 sites at Γ, and HSE06, which has no dispersion here, relaxed the lowest few of those, and each charge's shape at the next. r²SCAN+rVV10 also tried HSE06's lowest. rev-vdW-DF2 relaxed only r²SCAN+rVV10's lowest, or failing that HSE06's. Each of these three functionals has its own lattice, which is strained and held. Forces were brought under 0.025 eV/Å. The charges from −2 to +2 were tried. The screened hybrid is a single point on HSE06's structure. It is r²SCAN with a share of exact exchange that follows the sheet's calculated screening, from 5% at short range to 100% at long range. Spin–orbit coupling is only in the values that name it, which are single points with any moment along the normal. Each listed charge's lowest state in the main cell was tested by our DFT code's search for lower electronic states. A charged cell is corrected to a lone defect by our own form of the dielectric-slab correction (after Komsa and others, Phys. Rev. X 4, 031044), with r²SCAN+rVV10's static polarisabilities and the far atoms' potentials.", "lab_check_and_known_error": "This kind missed its lab check for levels, sites and ionisation energies, and passed it for the type of doping. The levels were measured by tunnelling in Mo and W dichalcogenides on substrates, while these sheets are free, and are themselves uncertain by 0.1 to 0.35 eV. With spin–orbit shifts added, HSE06's one-electron levels missed 21 measured depths by 0.30 eV on average (14% of the gap, against a mark of 10%), mostly by being shallower, and ordered 87% of clearly different pairs rightly. Its charge transition levels missed 12 by 0.29 eV (15%), the screened hybrid's by 0.27 (14%), and both ordered only 55% rightly. HSE06 had the measured type of doping in 24 of 26 cases, and the site, shape or spin in 10 of 14, some of them measured on thicker crystals, and two hosts' ionisation energies missed by 3% on average. Before doubtful measurements were set aside those were 25 of 29, 10 of 15 and, for three hosts, 6%. No formation energy was checked against a measurement. In r²SCAN+rVV10, and mostly in Mo and W dichalcogenides, a cell about twice as large moved formation energies and levels by 0.02 eV on average (under 1% of the mean energy or gap), though a shallow carrier's can move by 0.2. In that functional VASP repeated 49 formation energies to 0.02 eV on average (0.7% of their mean size), and 99 levels to under 0.01 eV (0.3% of the gap). In 59 cases from across this kind, a search with three times the starts found an HSE06 state that was over 0.1 eV lower (4% of a typical gap) at 10 of 195 charges, by up to 0.85 eV, though at none in a Mo or W dichalcogenide.", "definitions": "A defect counts as named while its guests stay near their sites and no other atom leaves its own by most of a bond. Other defects of the same atoms, such as swaps, weren't searched in full. Charge transition levels are thermodynamic, between the lowest shapes and spins found at each charge, and include the weakly screened energy of charging a sheet in vacuum. Of the band gaps, only the screened hybrid's and G₀W₀'s have that energy too, so a level just beyond another method's edge (a negative depth) can be inside a free sheet's gap. The screened hybrid's depths can be a few tenths of an eV too large, as its gap is mostly wider than G₀W₀'s and lacks spin–orbit coupling. A substrate or a dielectric would narrow the gap, and make donors and acceptors shallower. A carrier spreads over the cell if its mean weight on the outer half of the atoms is over 60% of that on all. A charge that is only such a carrier isn't counted, and a method that doesn't hold a charge has no value for its levels. A defect that is positive at mid-gap acts as a donor, and one that is negative as an acceptor, while a neutral one may still be a deep trap. There two charges are given where a level lies within 0.1 eV, and a neutral defect's spread carrier counts as given up. The screening length is 2π times the in-plane polarisability. One-electron levels are Kohn–Sham eigenvalues above that method's valence band, aligned by the far atoms with no charge correction. They're among the ten bands on either side of the last filled one, less those that spread over the cell. Without spin or spin–orbit coupling each holds two electrons. HSE06's solid reservoirs have r²SCAN+rVV10's cells, which are scaled to its own minimum unless they hold layers, chains or molecules. In a limit that is rich in one of the host's elements, the monolayer sets the other's, and no further compound is considered. A method in which the monolayer is unstable against its elements has no such limits. Heights count from the bent sheet, and nearest atoms are in Å from the defect's middle, with z along the normal. Moments are Hirshfeld's. A small v is a vacancy.", "notes": ["At the charge +2, r²SCAN+rVV10 didn't hold a further hole at the defect.", "At the charge -1, r²SCAN+rVV10 didn't hold a further electron at the defect.", "At the charge -2, r²SCAN+rVV10 didn't hold a further electron at the defect."], "host_values": {"lattice_constants_Å": {"HSE06": [3.276], "r²SCAN+rVV10": [3.299], "rev-vdW-DF2": [3.297]}, "bonds_in_HSE06_Å": {"Mo–S": [2.42]}, "band_gap_eV": {"HSE06": 1.29, "screened hybrid": 1.76, "r²SCAN+rVV10": 0.88, "rev-vdW-DF2": 0.9, "r²SCAN+rVV10 with spin–orbit coupling": 0.88}, "valence_band_from_the_vacuum_eV": {"HSE06": -6.16, "screened hybrid": -6.36, "r²SCAN+rVV10": -5.9, "rev-vdW-DF2": -5.94, "r²SCAN+rVV10 with spin–orbit coupling": -5.9}, "static_screening_length_in_r²SCAN+rVV10_Å": 46.4, "formation_energy_eV_per_formula_unit": {"HSE06": -2.77, "r²SCAN+rVV10": -2.63, "rev-vdW-DF2": -2.54}}, "formation_energy_when_neutral_eV": {"caution": "Some of these results are doubtful; see the notes after them.", "from H₂ gas": {"HSE06": 1.19, "r²SCAN+rVV10": 1.16, "rev-vdW-DF2": 1.27}, "notes_on_the_results": {"caution": ["A carrier spreads over the cell, so this value depends on the cell's size. In r²SCAN+rVV10 it moves by +0.21 eV from Γ to the zone's boundary."]}}, "energy_released_as_the_free_neutral_atom_joins_the_sheet_eV": {"HSE06": 1.07, "r²SCAN+rVV10": 1.17, "rev-vdW-DF2": 1.16}, "charge_with_the_Fermi_level_at_mid_gap": {"HSE06": "+1", "screened hybrid": "+1", "r²SCAN+rVV10": "+1", "rev-vdW-DF2": "+1"}, "charges_stable_within_the_gap": {"HSE06": [1, 0], "screened hybrid": [1, 0]}, "charge_transition_levels": [{"transition": "(+1/0)", "caution": "Some of these results are doubtful; see the notes after them.", "from_the_vacuum_eV": {"HSE06": -5.37, "screened hybrid": -5.33, "r²SCAN+rVV10": -5.44, "rev-vdW-DF2": -5.43, "r²SCAN+rVV10 with spin–orbit coupling": -5.44}, "above_the_valence_band_eV": {"HSE06": 0.78, "screened hybrid": 1.04, "r²SCAN+rVV10": 0.46, "rev-vdW-DF2": 0.51, "r²SCAN+rVV10 with spin–orbit coupling": 0.46}, "below_the_conduction_band_eV": {"HSE06": 0.5, "screened hybrid": 0.72, "r²SCAN+rVV10": 0.42, "rev-vdW-DF2": 0.39, "r²SCAN+rVV10 with spin–orbit coupling": 0.42}, "notes_on_the_results": {"caution": ["A carrier spreads over the cell, so this is a shallow, band-like level whose depth is mostly set by the cell's size, above all in the screened hybrid. In r²SCAN+rVV10 it moves by +0.21 eV from Γ to the zone's boundary."]}}], "agreement_of_the_methods": "HSE06, r²SCAN+rVV10 and rev-vdW-DF2 agree on the sign of the formation energy from the elements, and span 0.11 eV, or 9% of the largest. HSE06, screened hybrid, r²SCAN+rVV10 and rev-vdW-DF2 agree on its charge at mid-gap. From the vacuum, the 4 functionals' (+1/0) levels span 0.11 eV, or 9% of HSE06's gap.", "states": [{"charge": 1, "method": "HSE06", "net_spin_μB": 0, "structure": "One H lies 1.25 Å beyond the sheet's outer plane of atoms, in line with a site of S along the normal, with 1 S at 1.35 Å.", "Bader_charges_e": ["H +0.10"], "one_electron_levels_in_the_gap_eV": {"HSE06": [], "r²SCAN+rVV10 with spin–orbit coupling": []}, "charge_correction_eV": 0.75, "nearest_atoms": ["H 0.00 0.00 2.77", "S 0.00 0.00 1.42", "Mo 1.70 0.98 0.03", "Mo 0.00 -1.96 0.03", "Mo -1.70 0.98 0.03", "S 3.31 0.00 1.53", "S 1.65 -2.87 1.53", "S 1.66 2.87 1.53", "S -1.66 -2.87 1.53", "S -1.66 2.87 1.53", "S -3.32 0.00 1.53"]}, {"charge": 0, "method": "HSE06", "net_spin_μB": 1, "structure": "One H lies 1.23 Å beyond the sheet's outer plane of atoms, in line with a site of S along the normal, with 1 S at 1.35 Å.", "largest_moments_μB": ["Mo 0.20", "Mo 0.20", "Mo -0.13", "Mo -0.09", "Mo 0.09", "Mo 0.09", "Mo 0.09"], "Bader_charges_e": ["H +0.07"], "electrons_spread_over_the_cell": 1, "one_electron_levels_in_the_gap_eV": {"HSE06": [], "r²SCAN+rVV10 with spin–orbit coupling": []}, "nearest_atoms": ["H 0.00 0.00 2.74", "S 0.01 0.00 1.39", "Mo -1.70 0.99 0.02", "Mo 0.01 -1.97 0.02", "Mo 1.72 0.99 0.02", "S -3.30 0.00 1.52", "S -1.65 2.87 1.52", "S -1.65 -2.88 1.52", "S 1.67 -2.87 1.52", "S 1.67 2.87 1.52", "S 3.33 0.00 1.52"], "next_states_found": [{"higher_by_eV": {"HSE06": 0.14}, "net_spin_μB": 1, "structure": "One H lies 1.14 Å beyond the sheet's outer plane of atoms, leaning from its nearest atom, with 1 S at 1.37 Å."}]}], "lowest_neutral_shapes_of_the_search": [{"method": "r²SCAN+rVV10, roughly, in the small cell", "above_the_lowest_eV": 0.0, "net_spin_μB": 1, "structure": "One H lies 1.23 Å beyond the sheet's outer plane of atoms, in line with a site of S along the normal, with 1 S at 1.36 Å."}, {"method": "r²SCAN+rVV10, roughly, in the small cell", "above_the_lowest_eV": 0.11, "net_spin_μB": 1, "structure": "One H lies 1.14 Å beyond the sheet's outer plane of atoms, leaning from its nearest atom, with 1 S at 1.37 Å."}, {"method": "r²SCAN+rVV10, roughly, in the small cell", "above_the_lowest_eV": 0.36, "net_spin_μB": 1, "structure": "One H lies 0.40 Å beyond the sheet's outer plane of atoms, leaning from its nearest atom, with 1 S at 1.37 Å. Of the host's atoms, these have drawn apart: Mo–S from 2.44 to 3.13 Å."}, {"method": "r²SCAN+rVV10, roughly, in the small cell", "above_the_lowest_eV": 0.52, "net_spin_μB": 1, "structure": "One H lies 0.25 Å beyond the sheet's outer plane of atoms, in line with a site of Mo along the normal, with 1 Mo at 1.68 Å."}], "run_times": ["r²SCAN+rVV10 single point in our DFT code (48 atoms): 20 s on 4 vCPUs (AMD EPYC).", "r²SCAN+rVV10 rough relaxations of the search, up to eight in turn, in our DFT code, 14 runs (49 atoms): 155 to 4,577 s each on 4 vCPUs (AMD EPYC, Intel Xeon).", "relaxations with a learned potential, and not DFT (49 atoms): 3 s on one shared H100.", "relaxations with the learned potential PET-MAD, and not DFT (49 atoms): 173 s on 16 vCPUs (AMD EPYC).", "r²SCAN+rVV10 single point in our DFT code, 4 runs (108 to 109 atoms): 31 to 437 s each on 16 vCPUs (AMD EPYC, Intel Xeon).", "r²SCAN+rVV10 relaxation in our DFT code, 8 runs (109 atoms): 124 to 351 s each on 16 vCPUs (AMD EPYC, AMD EPYC 9755, AMD EPYC 9R45).", "HSE06 single point in our DFT code (108 atoms): 15 s on one H200.", "HSE06 relaxation in our DFT code, 3 runs (109 atoms): 237 to 656 s each on 16 vCPUs (AMD EPYC, Intel Xeon).", "HSE06 search for a lower electronic state in our DFT code, 2 runs (109 atoms): 51 to 98 s each on one H100.", "r²SCAN+rVV10 search for a lower electronic state in our DFT code, 2 runs (109 atoms): 305 to 650 s each on 16 vCPUs (AMD EPYC, AMD EPYC 9755).", "screened hybrid single point in our DFT code (108 atoms): 25 s on one H200.", "screened hybrid single point with a search for a lower electronic state in our DFT code, 2 runs (109 atoms): 45 to 141 s each on one H100.", "rev-vdW-DF2 single point in our DFT code (108 atoms): 54 s on 16 vCPUs (Intel Xeon).", "rev-vdW-DF2 relaxation with a search for a lower electronic state in our DFT code, 2 runs (109 atoms): 85 to 272 s each on 16 vCPUs (AMD EPYC).", "r²SCAN+rVV10 spin–orbit single point in our DFT code (108 atoms): 10 s on one H200.", "r²SCAN+rVV10 spin–orbit single point with a search for a lower electronic state in our DFT code, 2 runs (109 atoms): 18 to 75 s each on one H100."]}